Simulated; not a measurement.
{"formula": "AlPSe", "space_group": "P2_1/m", "property": "effective masses", "method": {"name": "r²SCAN+rVV10 without spin–orbit coupling or phonons, as the bare bands' conductivity masses, averaged over each edge's carriers at 300 K", "program": "The DFT code and BoltzTraP2 26.3.1", "known_error": "In our tests against HSE06 with spin–orbit coupling, r²SCAN's mean masses were 8% off for the electrons of 12 semiconductors and 13% off for the holes of nine, which were mostly too light."}, "notes": ["The layers lie in the bc plane.", "A carrier's mass is the harmonic mean over directions.", "The distance to the next band is the least at one k-point, among the states within 0.1 eV of the edge.", "Coordinates of k are in the reciprocal axes of the conventional cell."], "caution": "The crystal's structure or ground state is in some doubt; see the notes after the results.", "values": {"electron_mass_mₑ": 0.32, "electron_masses_by_direction_mₑ": {"along b": 0.12, "normal to the ab plane": 1.2, "along a": 5.2}, "electron_mass_within_layers_mₑ": 0.22, "electron_density_of_states_mass_mₑ": 1.0, "effective_density_of_conduction_states_at_300_K_per_cm3": 2.6e+19, "conduction_bottom_at": "zone-boundary point k = (0.5, 0, 0)", "distance_to_the_next_conduction_band_eV": 1.3, "hole_mass_mₑ": 1.1, "hole_masses_by_direction_mₑ": {"at 5° from the normal to the ab plane": 0.71, "along b": 1.1, "at 5° from a": 3.4}, "hole_mass_within_layers_mₑ": 0.87, "hole_density_of_states_mass_mₑ": 2.1, "effective_density_of_valence_states_at_300_K_per_cm3": 7.6e+19, "valence_top_at": "near k = (0.29, 0, −0.1)", "distance_to_the_next_valence_band_eV": 1.08}, "structure": {"cell": {"a": 6.289, "b": 3.584, "c": 6.947, "beta": 106.85}, "sites": [["Al", "2e", 0.1043, 0.25, 0.3665], ["P", "2e", 0.125, 0.25, 0.0374], ["Se", "2e", 0.7285, 0.25, 0.409]], "relaxed_in": "r²SCAN+rVV10", "starting_structure": "a calculated one from the Alexandria database"}, "ground_state": {"method": "r²SCAN+rVV10", "program": "dft", "energy_above_hull_meV_per_atom": 139, "magnetic_order": "none"}, "notes_on_the_results": {"notes": ["The remaining notes are on the crystal's structure and ground state.", "At its size, the gap in r²SCAN+rVV10 is typically 20 to 40% too narrow, by our tests, and can be under half the real one."]}, "run_times": {"this_property": ["r²SCAN+rVV10 single point with band energies, 2 runs (6 atoms, 72 k-points): 4 s (bands at 1 k-point) and 6 s (bands at 100 k-points) on 4 vCPUs (AMD EPYC).", "r²SCAN+rVV10 single point with band energies, 4 runs (6 atoms, 72 k-points): from 5 s (bands at 251 k-points) to 10 s (bands at 320 k-points) on 16 vCPUs (AMD EPYC), summing to 26 s.", "BoltzTraP2, band interpolation and Boltzmann transport (6 atoms, 2 bands, 592 irreducible k-points): 8 s on 4 vCPUs (Intel Xeon).", "Together these used 8.1 vCPU-minutes."]}}